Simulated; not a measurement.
{"formula": "Ag2ScGaS4", "space_group": "I-4", "property": "relaxed structure and formation energy", "method": {"name": "r²SCAN", "program": "dft", "known_error": "On compounds other than oxides and halides in our tests, it missed measured formation enthalpies by 0.06 eV per atom and volumes by 1.6% on average. Its competing phases and elements may have used any of our builds. Put on one zero, their energies agreed within 0.13 meV per atom in nine of ten, but about one magnetic run in fifty ended in another state."}, "notes": ["A learned potential took the relaxation's first steps, and DFT finished it. No distortion of lower symmetry was looked for, except any that an order of spins or orbitals brings, so the crystal may be unstable against one.", "The hull is built from a list of measured and predicted phases of these elements, in the same method. Most of those were relaxed by a learned potential and then loosely by DFT, which in a few left the potential's cell as it was.", "In our tests the cohesive energies of 22 transition metals missed by 0.4 eV per atom on average, and a compound carries its elements' errors in proportion.", "A label such as Ag1 counts that element's sites, in the structure's order.", "Our list of phases has no other structure of this formula, so none was compared.", "r²SCAN puts Cu's and Ag's filled d levels too high, so such a compound's gap is typically 0.6 to 1.1 eV too narrow, and can close."], "values": {"formation_energy_eV_per_atom": -0.957, "energy_above_hull_meV_per_atom": 74, "cohesive_energy_eV_per_atom": 4.01, "band_gap_eV": 2.1, "gap_is_direct": false, "least_direct_gap_eV": 2.39, "density_g_per_cm3": 4.16, "volume_Å3_per_atom": 22.86, "magnetic_order": "none", "dimensions_of_bonding": 3, "is_polar": false, "nearest_neighbours_Å": {"Ga–S": 2.28, "Sc–S": 2.45, "Ag–S": 2.55}, "neighbours": {"Ag1": "4 S at 2.55 Å [AgS₄ tetrahedron]", "Ag2": "4 S at 2.57 Å [AgS₄ tetrahedron, angles 105 to 118°]", "Sc": "4 S at 2.45 Å [ScS₄ tetrahedron]", "Ga": "4 S at 2.28 Å [GaS₄ tetrahedron]", "S": "1 Ga at 2.28 Å, 1 Sc at 2.45 Å and 2 Ag at 2.55 and 2.57 Å"}, "shortest_distances_of_other_pairs_Å": {"Ag–Ag": 3.99, "Ag–Sc": 3.99, "Ag–Ga": 3.99, "Sc–Ga": 3.99}, "lowest_mixture_of_other_formulas": [{"formula": "AgGaS2", "space_group": "I-42d", "share_of_atoms": 0.5, "formation_energy_eV_per_atom": -0.634, "structure_is_from": "the Materials Project"}, {"formula": "AgScS2", "space_group": "R3m", "share_of_atoms": 0.5, "formation_energy_eV_per_atom": -1.428, "structure_is_from": "the Materials Project"}], "energy_above_that_mixture_meV_per_atom": 74}, "structure": {"cell": {"a": 5.739, "c": 11.105}, "sites": [["Ag", "2a", 0, 0, 0], ["Ag", "2c", 0, 0.5, 0.25], ["Sc", "2b", 0, 0, 0.5], ["Ga", "2d", 0, 0.5, 0.75], ["S", "8g", 0.2213, 0.2641, 0.6306]], "relaxed_in": "r²SCAN", "before_relaxation": {"source": "a calculated one from the Alexandria database", "space_group": "I-4", "cell": {"a": 5.766, "c": 11.216}, "sites": [["Ag", "2a", 0, 0, 0], ["Ag", "2c", 0, 0.5, 0.25], ["Sc", "2b", 0, 0, 0.5], ["Ga", "2d", 0, 0.5, 0.75], ["S", "8g", 0.2218, 0.2631, 0.6302]]}}, "notes_on_the_results": {"notes": ["Through its 4 S, each Ag shares corners with 4 Ag (Ag–S–Ag 102°), 4 Sc and 4 Ga. Through its 4 S, Sc shares corners with 8 Ag and 4 Ga. Through its 4 S, Ga shares corners with 8 Ag and 4 Sc.", "The formation energy is relative to fcc Ag, hcp Sc (ferromagnetic in r²SCAN, unlike the real metal; the moments lower that metal by about 40 meV per Sc atom), α-Ga and orthorhombic S₈.", "No moments survive from a start with parallel spins.", "The band gap is indirect, from a point near k = (0.36, 0.03, 0) to the zone-boundary point k = (0, 0, 1). The least direct gap lies at Γ. Here k is in the reciprocal axes of the conventional cell."]}, "run_times": {"relaxation_and_ground_state": ["The learned potential PET-MAD, first guess at the structure, which DFT may not use (8 atoms): 12 s on 4 vCPUs (AMD EPYC).", "r²SCAN single point, 2 runs (8 atoms): 8 s (200 k-points) and 13 s (4×4×4 k-mesh, spin-polarised) on 4 vCPUs (AMD EPYC).", "r²SCAN relaxation (8 atoms, 4×4×4 k-mesh, 4 steps): 9 s on 4 vCPUs (AMD EPYC).", "r²SCAN single point with band energies, 2 runs (8 atoms, 4×4×4 k-mesh): 6 s (bands at 16 k-points) and 12 s (bands at 62 k-points) on 4 vCPUs (AMD EPYC).", "Together these used 4.0 vCPU-minutes."]}}